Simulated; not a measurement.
{"property": "core-level binding energies and their shifts (XPS)", "surface": "amorphous SiO₂ with 4.1 OH per nm²", "species": "What this step leaves on the surface.", "step": "Later ligand exchange, on amorphous SiO₂ with 4.1 OH per nm²: first PCl₃ binds at O–H and loses Cl as HCl; and in this step the grafted group loses Cl as HCl to another O–H", "equation": "O–H* + O–PCl₂* → (O)₂PCl* + HCl", "notation": "A star marks what is bound to the surface. The atoms before a grafted atom count the surface's hydrogens that its ligands have taken, and it may be bonded to more.", "molecules": ["PCl₃, phosphorus trichloride", "HCl, hydrogen chloride"], "structure_from": "r²SCAN+rVV10 in our DFT code relaxed it, after a search with a learned potential. In that functional the step's energy is +0.32 eV, where a negative one is downhill. That doesn't show that the step occurs, and the product may have lower forms.", "series": ["Core levels after a step on amorphous SiO₂ with 4.1 OH per nm²: first MCl₃ binds at O–H and loses Cl as HCl; and in this step the grafted group loses Cl as HCl to another O–H, changing the central atom M", "Core levels after a step on amorphous SiO₂ with 4.1 OH per nm²: first PL₃ binds at O–H and loses L as HL; and in this step the grafted group loses L as HL to another O–H, changing the ligand L", "Core levels after a step on amorphous SiO₂ with 4.1 OH per nm²: first a precursor of P binds at O–H and loses Cl as HCl; and in this step the grafted group loses Cl as HCl to another O–H, changing the rest of the precursor"], "slab": "The slab was cut from a glass that the learned potential PET-MAD-S 1.6 quenched from the melt, and that r²SCAN+rVV10 relaxed to zero stress. Its lower part is held, and the cut bonds there are capped with H or OH. That potential chose which silanols to condense, and annealed the top, and r²SCAN+rVV10 then chose among several forms. Here its cell has 60 O, 29 Si, 10 H, P and Cl in all, on 1.45 nm², which makes 0.69 of the added species per nm². This is one patch of 1.5 nm² of one glass, whose sites differ from each other and from other patches'. It has strained small rings, and hollows about 5 Å deep. The clean face is metastable, as a rearranged form of a slab of 101 atoms lies about 1.6 eV lower in r²SCAN+rVV10.", "definition": "A binding energy is the energy that takes one electron out of that atom's core shell, with the other electrons relaxed and the nuclei held, as in the main line of an X-ray photoelectron spectrum (XPS). It counts from the clean face's vacuum level, with the substrate's own lines held where they are on the clean face, as spectra are aligned in practice. A measured spectrum counts from the sample's Fermi level, and so lies several eV lower, so it's the distances between the lines here, the substrate's included, that compare with one. A shift is this line less the other, so that a positive one is a higher binding energy. Its initial-state part is the change in the depth of the shell's Kohn–Sham level without a hole, and its final-state part is the rest, which is negative where the hole is better screened. Satellites, multiplets and vibrations are left out.", "method": "Plane-wave PAW DFT in VASP 6.6.1, in r²SCAN, HSE06 and PBEsol, all on that one structure, with a cutoff of 450 eV, real-space projectors, Gaussian smearing of 0.05 eV, the Γ point, and the Coulomb kernel cut off across the vacuum. The PAW files are O, Si_GW, H, P_GW and Cl_GW. Each energy is the difference of two self-consistent total energies, with and without the hole (ΔSCF). The hole is spherical and has no spin, and the rest of the core is frozen. The runs have no spin. The electron leaves the slab. Our own classical correction turns the thin slab, with a hole in every cell, into a thick solid with one hole. It treats the hole as a charge in a layered dielectric (after Komsa and Pasquarello, Phys. Rev. Lett. 110, 095505, 2013), whose permittivity is the slab's own answer to a field in r²SCAN. With a hole the bands' fillings are held, with few or no empty bands, so VASP's warnings of too few bands and of their order are expected. The energy is minimised until a step gains under 3 meV, or for at most 16 steps (twice, if those still gain over 30), in PBEsol from the ground state's orbitals, and then in each other functional from the last one's. That aims at the state which grows out of the ground state, though where the hole pulls an empty level down, electrons can drift into it. Charges are Bader's, from critic2, and count the hole's own. They're only a rough guide to a shift, since a hole makes its atom's basin swell, and the border between two atoms of one element moves easily. So a species' gain of Bader electrons overstates what the hole draws from the slab, most of all where its atom is bonded to the surface. A bond here is a distance within about 0.4 Å of the sum of two covalent radii.", "scale": "The calculation gives only differences, so each functional is made to match one measured line of each element, which no shift depends on: P 2p3/2 at 137.04 eV in PH3 gas (our estimate from the 136.87 eV of Perry et al., 1974, on a later calibration); Cl 2p3/2 at 207.39 eV in HCl gas (as given by Beach, 1985); O 1s at 539.9 eV in H2O gas (as given by Ozaki et al., 2016); Si 2p3/2 at 107.1 eV in SiH4 gas (our estimate from the 107.3 eV that Ozaki et al., 2016 give for Si 2p, which we take for the doublet's centre).", "known_errors": "Our lab check was on OH, water and small molecules on oxides, half of them on TiO₂. r²SCAN missed 14 measured shifts between two lines of one element in one sample by 0.30 eV on average, or 11% of their mean size (HSE06 by 0.31 eV and PBEsol by 0.29 eV), and by 1.1 at most, and had the right sign in 14 of the 14 of 0.2 eV or more. It missed 4 distances between lines of unlike elements by 0.34 eV on average, or 0.16% (HSE06 by 0.26 eV and PBEsol by 0.53 eV), and by 0.5 at most. That met our own marks. It had no case like this one, with such a species on this sort of substrate, so these values' errors may be larger. On the molecules by which we chose the PAW files, r²SCAN's shifts differed on average from those of all-electron PySCF, whose whole core relaxes, by 0.25 eV for P (7%; 6 molecules; 0.10 eV in the final-state part alone), 0.09 eV for Cl (3%; 7 molecules; 0.03 eV in the final-state part alone), 0.03 eV for O (2%; 8 molecules; 0.05 eV in the final-state part alone) and 0.18 eV for Si (7%; 6 molecules; 0.11 eV in the final-state part alone). In tests on a few insulators and semiconductors, a line moved by 0.03 eV on average and 0.16 at most with the holes twice as far apart, at the same coverage (21 holes, in PBEsol); by 0.03 eV on average and 0.10 at most with a thicker slab (9 holes, in PBEsol); by 0.01 eV on average and 0.08 at most with a finer k-mesh (15 holes, in PBEsol); by 0.03 eV on average and 0.13 at most with a cutoff of 600 eV and exact projectors (9 holes, in r²SCAN). Between our thin slabs of one compound, the distance of the substrate's own lines from each other varies by up to about 0.4 eV (0.7 in SrTiO₃). No shift of a surface species from a free molecule was checked against measurements, and such a one also has the error of the face's vacuum level. The lines are for this coverage, and include the field of the species in the other cells. In three PBEsol tests outside metals, a quarter of the coverage moved a line by 0.14 to 0.37 eV, or 14 to 27% of the species' change to the vacuum level. A line also depends on its structure: bonds 0.02 Å shorter moved one molecule's Hf 4f by 0.22 eV.", "substrate": {"about": "Its own lines are of a hole on one atom near the clean slab's middle, which is only 5 Å under its outermost atoms, moved by their initial-state shifts to the mean of that element's atoms there.", "binding_energy_eV": {"Si 2p3/2": {"r²SCAN": 108.86, "HSE06": 108.91, "PBEsol": 108.59}, "O 1s": {"r²SCAN": 538.2, "HSE06": 538.17, "PBEsol": 538.16}}, "standard_deviation_of_those_atoms'_levels_in_r²SCAN_eV": {"Si": 0.18, "O": 0.16}, "electronic_permittivity_in_the_slab's_middle_in_r²SCAN": 2.3, "change_of_the_vacuum_level_from_the_clean_face's_in_r²SCAN_eV": 0.07}, "lines": [{"line": "P 2p3/2", "atom": "P1", "which_is": "P in ClP, bonded to Cl, and to 2 O of the surface", "atoms_like_it_with_itself": 1, "bond_lengths_ang": {"Cl": [2.11], "surface O": [1.61, 1.61]}, "height_over_the_clean_face's_outermost_heavy_atom_ang": -0.3, "binding_energy_eV": {"r²SCAN": 139.3, "HSE06": 139.47, "PBEsol": 139.09}, "shifts": [{"from": "free PCl3's P bonded to 3 Cl", "eV": {"r²SCAN": -0.56, "HSE06": -0.52, "PBEsol": -0.64}, "initial-state_part_in_r²SCAN_eV": -0.03, "final-state_part_in_r²SCAN_eV": -0.53}], "in_r²SCAN": {"bader_charge_without_and_with_the_hole_e": [2.09, 1.93], "species'_gain_of_bader_electrons_with_the_hole": 0.69, "correction_for_the_hole's_images_already_included_eV": 2.34}}, {"line": "Cl 2p3/2", "atom": "Cl2", "which_is": "Cl in ClP, bonded to P", "atoms_like_it_with_itself": 1, "bond_lengths_ang": {"P": [2.11]}, "height_over_the_clean_face's_outermost_heavy_atom_ang": 1.5, "binding_energy_eV": {"r²SCAN": 205.38, "HSE06": 205.38, "PBEsol": 205.33}, "shifts": [{"from": "free PCl3's Cl bonded to P", "eV": {"r²SCAN": -1.02, "HSE06": -1.02, "PBEsol": -1.05}, "initial-state_part_in_r²SCAN_eV": -0.28, "final-state_part_in_r²SCAN_eV": -0.74}], "in_r²SCAN": {"bader_charge_without_and_with_the_hole_e": [-0.56, 0.11], "species'_gain_of_bader_electrons_with_the_hole": 0.23, "correction_for_the_hole's_images_already_included_eV": 2.41}}, {"line": "O 1s", "atom": "O3", "which_is": "surface O bonded to Si, and to P of the species", "atoms_like_it_with_itself": 2, "bond_lengths_ang": {"Si": [1.65], "species P": [1.61]}, "height_over_the_clean_face's_outermost_heavy_atom_ang": -0.4, "binding_energy_eV": {"r²SCAN": 538.65, "HSE06": 538.63, "PBEsol": 538.61}, "shifts": [{"from": "the substrate's own line", "eV": {"r²SCAN": 0.44, "HSE06": 0.46, "PBEsol": 0.45}, "initial-state_part_in_r²SCAN_eV": 0.63, "final-state_part_in_r²SCAN_eV": -0.19}], "in_r²SCAN": {"bader_charge_without_and_with_the_hole_e": [-1.57, -0.9], "correction_for_the_hole's_images_already_included_eV": 2.3}}], "agreement_of_the_functionals": {"shifts_whose_sign_they_agree_on": 3, "shifts_whose_sign_they_disagree_on": 0, "their_mean_span": "0.06 eV, or 9% of the shifts' mean size"}, "clean_face's_top_atoms'_binding_energies_in_r²SCAN_eV": ["O bonded to H and Si, 0.0 Å deep: 537.80", "O bonded to H and Si, 0.4 Å deep: 538.92", "O bonded to 2 Si, 2.8 Å deep: 538.15"], "structure": {"about": "In Å, with z along the outward normal. The atoms with lines are numbered, and the rest of the species and the slab's nearest atoms follow.", "cell_ang": [[12.048, 0.0, 0.0], [-0.184, 12.041, 0.0], [0.0, 0.0, 22.0]], "atoms": ["P1 0.00 0.00 0.00", "Cl2 -0.97 0.45 1.82", "O3 0.96 1.29 -0.10", "O -1.14 0.34 -1.09", "Si 0.67 2.62 -1.03", "O 1.13 2.22 -2.56", "O -0.91 2.92 -1.01", "H 0.86 -2.47 0.36", "O 1.58 3.83 -0.46", "H -2.91 -1.22 1.06", "Si -2.02 1.75 -1.30", "H -3.54 0.93 0.05", "O -3.35 -1.05 0.22", "O 0.19 -2.19 -2.45", "O -3.25 1.79 -0.28", "O 0.77 -3.32 -0.09", "O -1.74 -2.89 -0.93", "Si 2.66 2.14 -3.11", "Si -0.23 -3.31 -1.36"]}, "run_times": ["the ground state of a slab in VASP, in PBEsol and then r²SCAN and then HSE06, with its answer to a field (101 atoms): 1,084 s on 16 vCPUs (Intel Xeon).", "a core hole of a slab in VASP, in PBEsol and then r²SCAN and then HSE06, 3 runs (101 atoms): 411 to 533 s each on 16 vCPUs (AMD EPYC, Intel Xeon)."]}